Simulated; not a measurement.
{"formula": "C13H10BrN3", "space_group": "P2_1", "property": "orbital make-up of the electronic states", "method": {"name": "r²SCAN+rVV10, with Löwdin's projections of the states", "program": "our DFT code", "known_error": "In our tests on 61 crystals, our DFT code and VASP agreed within 0.05 eV on a centre and 1 point on a share nine times in ten, but another choice of orbitals often changes a share by 10 to 60% of itself, and typically moves a centre by 0.1 eV, or by 0.3 for an early metal's d and 0.7 for a metal's p."}, "notes": ["Our DFT code projects the states on free atoms' orbitals, made orthogonal by Löwdin's method, and our own script averages over energy, so counts and shares are approximate.", "A shell's centre is the mean energy of the middle 80% of its filled states, over all its element's atoms, and its marks are the means around their 10% and 90% points. Its count includes its share of the bonds, so a formally empty shell has one too.", "Energies are from the valence-band top, and states are counted down to −12 eV. A shell may have gaps between its marks, so its centre is a mean and needn't be a level. Weight in a distant band can pull a mark far out, and the centre too.", "The shares of the highest filled and the lowest empty state are means over any states that are degenerate with them. Those within 0.3 eV can differ, since a flatter band nearby can outweigh that state.", "The rest of the states lies in shells that aren't named, such as most elements' outer s, or in no orbital, as between the atoms.", "These states are calculated without spin–orbit coupling, which would split Br 4p.", "The remaining notes are on the crystal's structure and ground state.", "In a crystal of molecules, the gap in r²SCAN+rVV10 was typically 35 to 45% narrower than by G₀W₀ in our tests."], "caution": "Some of these results are doubtful; see the notes after them.", "values": {"filled_shells": {"C 2p": {"electrons_per_atom": 2.8, "centre_eV": -5.23, "lower_mark_eV": -9.8, "upper_mark_eV": -1.3}, "H 1s": {"electrons_per_atom": 0.7, "centre_eV": -6.02, "lower_mark_eV": -10.2, "upper_mark_eV": -3.6}, "N 2p": {"electrons_per_atom": 3.3, "centre_eV": -4.81, "lower_mark_eV": -10.4, "upper_mark_eV": -1.0}, "Br 4p": {"electrons_per_atom": 5.0, "centre_eV": -2.69, "lower_mark_eV": -5.9, "upper_mark_eV": -1.1}}, "shares_within_0.3_eV_of_the_valence_band_top_percent": {"C 2p": 65, "N 2p": 26, "Br 4p": 8, "the rest": 1}, "shares_within_0.3_eV_of_the_conduction_band_bottom_percent": {"C 2p": 68, "N 2p": 25, "Br 4p": 1, "H 1s": 1, "the rest": 4}, "shares_of_the_highest_filled_state_percent": {"C 2p": 64, "N 2p": 23, "Br 4p": 11, "the rest": 1}, "shares_of_the_lowest_empty_state_percent": {"C 2p": 67, "N 2p": 26, "Br 4p": 1, "H 1s": 1, "the rest": 5}}, "structure": {"cell": {"a": 3.737, "b": 10.673, "c": 13.642, "beta": 96.97}, "sites": [["C", "2a", 0.0438, 0, 0.1402], ["C", "2a", 0.1011, 0.8807, 0.7175], ["C", "2a", 0.1257, 0.9721, 0.7905], ["C", "2a", 0.1326, 0.3965, 0.9045], ["C", "2a", 0.1545, 0.9637, 0.2376], ["C", "2a", 0.1918, 0.9117, 0.6248], ["C", "2a", 0.2328, 0.0939, 0.77], ["C", "2a", 0.2574, 0.1881, 0.8486], ["C", "2a", 0.3071, 0.0313, 0.6037], ["C", "2a", 0.3234, 0.1228, 0.6761], ["C", "2a", 0.3555, 0.039, 0.3177], ["C", "2a", 0.4132, 0.1659, 0.944], ["C", "2a", 0.4233, 0.2618, 0.0147], ["H", "2a", 0.0052, 0.7875, 0.732], ["H", "2a", 0.0487, 0.9499, 0.8627], ["H", "2a", 0.0925, 0.0875, 0.1048], ["H", "2a", 0.1708, 0.0835, 0.3636], ["H", "2a", 0.3827, 0.0531, 0.5315], ["H", "2a", 0.4153, 0.216, 0.6607], ["H", "2a", 0.54, 0.9796, 0.3654], ["H", "2a", 0.49, 0.6131, 0.7128], ["H", "2a", 0.4489, 0.7449, 0.9105], ["H", "2a", 0.4714, 0.5744, 0.0378], ["N", "2a", 0.0556, 0.8458, 0.2562], ["N", "2a", 0.1204, 0.3052, 0.8299], ["N", "2a", 0.2857, 0.3746, 0.9969], ["Br", "2a", 0.1471, 0.7908, 0.5221]], "relaxed_in": "r²SCAN+rVV10", "starting_structure": "a measured one from the Crystallography Open Database"}, "ground_state": {"method": "r²SCAN+rVV10", "program": "our DFT code", "energy_above_hull_meV_per_atom": 281, "magnetic_order": "none"}, "notes_on_the_results": {"notes": ["What a shell has below the lowest energy that is counted, as in the 2s bands of N, O and F, is left out, so its count can be short. That limit may run through a band here, so the marks and centres of H 1s and N 2p may depend on it.", "The remaining notes are on the crystal's structure and ground state.", "Its volume ends 7% smaller than in the measured structure from which it began. The calculation leaves out thermal and zero-point expansion."]}, "run_times": {"this_property": ["Our DFT code, r²SCAN+rVV10 single point with density of states (54 atoms, 63 k-points, 360-point k-mesh for the density of states): 2.5 min on 16 vCPUs (AMD EPYC)."]}}